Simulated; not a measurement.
{"formula": "Tl6RuO6", "space_group": "R-3", "property": "electric field gradients and quadrupole couplings", "method": {"name": "r²SCAN", "program": "dft", "known_error": "In our tests on 74 crystals, none a known magnet or with a U, 83 quadrupole couplings lay typically 10% from the measured ones, but small ones can be far off, and in four salts with nearly degenerate d orbitals Fe's Mössbauer splittings were mostly 1.6 to 3 times too large."}, "notes": ["The gradients are for atoms at rest. Vzz is the tensor's principal value of largest size. A coupling is the size of eQVzz/h, for the isotope's tabulated quadrupole moment Q (Stone, IAEA, INDC(NDS)-0833, 2021).", "Spin–orbit coupling is left out, which can move the gradients at and beside Tl. In our tests it moved some heavy elements' by next to nothing, and Bi's in Bi₂Se₃ by over half.", "We haven't compared a gradient at Tl with measurement, so the known error doesn't cover it.", "The gradients are those of the magnetic state, whose order, uneven filling of the orbitals or slight distortion can give a site a gradient or an asymmetry that the structure's symmetry forbids. Where it makes a site's atoms differ, the largest is given. An NQR line leaves out the hyperfine field of that order, which would split it.", "The remaining notes are on the crystal's structure and ground state.", "Without a U, r²SCAN can turn an insulating oxide or halide with moments into a metal.", "The magnetic orders were compared without spin–orbit coupling, which is strong on Ru, and can change which is lowest.", "r²SCAN can give a metal moments that are too large, or that the real one lacks, and can choose the wrong order."], "caution": "Some of these results are doubtful; see the notes after them.", "structure": {"cell": {"a": 9.461, "c": 9.144}, "sites": [["Tl", "18f", 0.1836, 0.2375, 0.6713], ["Ru", "3a", 0, 0, 0], ["O", "18f", -0.0123, 0.1625, 0.8783]], "relaxed_in": "r²SCAN", "starting_structure": "a calculated one from the Open Quantum Materials Database"}, "values": {"sites": {"Tl": {"Vzz_1e21_V_per_m2": 19.2, "asymmetry": 0.61}, "Ru": {"Vzz_1e21_V_per_m2": 1.09, "asymmetry": 0.0, "isotope": "101Ru", "quadrupole_coupling_size_MHz": 12.1, "highest_NQR_line_MHz": 3.64}, "O": {"Vzz_1e21_V_per_m2": 2.62, "asymmetry": 0.79, "Vzz_axis": "at 16° to its shortest bond (to Ru)", "isotope": "17O", "quadrupole_coupling_size_MHz": 1.62, "highest_NQR_line_MHz": 0.444}}}, "ground_state": {"method": "r²SCAN", "program": "dft", "energy_above_hull_meV_per_atom": 0, "magnetic_order": "ferromagnetic"}, "notes_on_the_results": {"notes": ["By Löwdin's projections, O's p orbital along the axis of Vzz holds 1.58 electrons, and the two across it 1.64 each on average. These counts move charge from anions to cations, so they compare only between sites with like neighbours, and to about 0.03 electron. In our tests an imbalance of under 0.2 electron followed the gradient poorly.", "At Tl and Ru, a coarser mesh of k-points may change the gradient by up to a quarter, or by 0.04 × 10²¹ V/m² where it is small.", "The remaining notes are on the crystal's structure and ground state.", "The crystal's relaxation moved far from the starting structure.", "The Ru ions lie on a symmetry axis and, by a rough count from the net moment, may have their d level partly filled. Uniform strains that split it led to no clearly lower state, but no run started from a Jahn–Teller distortion that alternates from ion to ion. So r²SCAN could have missed a gap that needs such a distortion, or an order of the orbitals or charges."]}, "run_times": {"this_property": ["r²SCAN single point with electric field gradients, 2 runs (13 atoms, spin-polarised): 43 s (432 k-points) and 75 s (10×10×10 k-mesh) on 16 vCPUs (Intel Xeon).", "r²SCAN single point (13 atoms, 432 k-points, spin-polarised): 52 s on 16 vCPUs (Intel Xeon).", "Together these used 45 vCPU-minutes."]}}